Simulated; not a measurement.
{"material": "amorphous SiO₂/largely crystalline HfO₂ with an oxide layer of 75% Zr and 25% Nb", "family": "dipole layers between amorphous silica and largely crystalline hafnia", "design": {"dopant": "Nb", "codopant": "Zr", "share": 75}, "added_cations_1e14_per_cm2": {"Nb": 1.81, "Zr": 5.44}, "method": "Learned potentials made this structure. NEP89 quenched the two films, and PET-MAD relaxed them, and then, with every mass set to 25 u, melted the middle of the stack at 5000 K, held it at 3200 K for 4.5 ps, cooled it to 1400 K in 9 ps and then to 100 K, and relaxed it. r²SCAN at 500 eV (PAW, Γ point, dipole correction) then relaxed it for up to 12 steps, towards 0.12 eV/Å. Atoms tagged 0 stayed where the potentials put them, and those tagged 2 moved as one body. The undoped stacks' and crystalline oxides' values were calculated beforehand in the DFT code, with the same PAW files. A threshold shift is the vacuum step of a blank, which is the same stack with a layer of HfO₂, less this stack's.", "check_against_measurements": "This method missed its check: for six elements, differences between mean shifts were 0.32 V off, where 0.25 was allowed and predicting no change gives 0.44. That supports a large change's direction, and not its size. The other quantities are unchecked. No measured shift was compared for Nb. No measured shift was compared for Zr.", "limits": "There is no silicon channel, gate metal or fixed charge, and the layer was put at the interface by hand. The potentials have no explicit long-range electrostatics. PET-MAD's energies favour large dipoles more than r²SCAN's do, so it probably exaggerates differences between layers. The slab's free faces can set its gap. The melt's height is fixed by an assumed volume for each oxide, which the added thickness mostly repeats.", "note": "This is one small glass. Its step scatters from glass to glass by 0.6 to 1.2 V, depending on the layer, so only the mean of many is a prediction. A state's shares are as the DFT code divides it among the atoms, and another division would give other shares.", "zero_of_the_shifts": "The blank only adds HfO₂ to HfO₂, which should shift nothing, yet its vacuum step lies 0.26 ± 0.05 V from that of the stack with no layer, for an unknown cause. So the zero of these shifts is unsure by about that much, and those from the blank were mostly more negative than the measured ones. This layer's mean shift is negative from the blank and positive from the stack with no layer, so the calculation doesn't show which way it moves a threshold.", "threshold_shift_of_all_cells_V": {"mean": -0.087, "standard_error": 0.065, "cells": 128, "mean_from_the_stack_with_no_layer": 0.178}, "r2SCAN": {"vacuum_step_hafnia_less_silica_eV": -1.892, "slab_gap_eV": 3.258, "highest_filled_state_shares": {"O": 0.95, "Si": 0.02, "Hf": 0.01, "Zr": 0.02, "Nb": 0.0}, "lowest_empty_state_shares": {"O": 0.32, "Si": 0.0, "Hf": 0.02, "Zr": 0.06, "Nb": 0.59}, "threshold_shift_V": 0.308, "largest_force_left_eV_per_angstrom": 0.171, "dopants": {"Nb": {"effective_coordination_number": 5.39, "oxygen_bond_angstrom": 1.973, "share_of_its_oxygens_on_Si": 0.33, "share_of_its_oxygens_on_Hf": 0.17}, "Zr": {"effective_coordination_number": 5.39, "oxygen_bond_angstrom": 2.081, "share_of_its_oxygens_on_Si": 0.28, "share_of_its_oxygens_on_Hf": 0.48}}, "Si_O_Si_bridges": 42, "oxygens_on_one_Si": 12, "O_O_bonds": 0}, "structure_from_the_learned_potentials": {"cell_angstrom": [10.5, 10.5, 29.0], "elements": "O O Si O O O O Si O O O Si O O O Si O Si Si O O O O O O O Si O Si Si O O O Si O O Si O Si O Si O O O O Si O O Si O Si O O O O Si O O Si O O Si Si O O Si Si O Si Si O O O Hf O Hf O Hf Hf Hf Hf Hf O O O O O Hf O O O O O O O Hf O Hf O Hf O Hf O O Hf O Hf O Hf O O O Hf O O O O Hf O O O O O Hf O Hf Hf O O O Hf O Hf O O O O Hf O Hf O O O O O O O Zr O Zr O O Zr O O Nb O O O O Zr Nb O O Zr O Zr O O", "tags": "0111011001111001111101001101100101010000011001100000110001111011000011011112221212222212111212112221222111221211112221221212112112111111222221211111111111111111111111111", "positions_angstrom": [[8.967, 6.445, 8.094], [9.007, 7.256, 17.997], [10.132, 6.0, 13.245], [4.996, 6.733, 9.689], [9.405, 0.626, 7.98], [8.93, 6.841, 12.507], [9.1, 4.83, 10.201], [9.169, 3.607, 6.226], [5.308, 5.463, 5.267], [3.932, 7.846, 11.874], [7.184, 8.828, 12.331], [7.584, 7.364, 11.775], [3.01, 3.328, 12.955], [7.286, 8.563, 7.858], [1.901, 3.538, 7.507], [0.315, 2.29, 15.469], [8.558, 0.04, 10.44], [2.067, 4.359, 8.901], [9.777, 10.345, 9.378], [2.767, 9.397, 9.506], [4.008, 9.13, 7.347], [3.665, 4.661, 8.914], [6.119, 5.39, 7.699], [0.86, 5.498, 8.768], [3.312, 0.708, 11.166], [7.634, 0.829, 12.934], [3.455, 10.267, 8.343], [8.697, 2.456, 11.108], [2.081, 10.168, 10.753], [6.698, 5.622, 6.148], [3.082, 10.198, 5.185], [0.676, 0.271, 10.12], [2.336, 0.606, 7.519], [7.359, 9.818, 13.576], [7.866, 4.524, 5.8], [0.12, 0.884, 16.35], [9.377, 0.523, 6.354], [7.292, 7.122, 5.792], [1.704, 3.716, 5.905], [3.676, 7.601, 5.052], [1.979, 0.696, 5.924], [1.741, 9.221, 11.992], [6.241, 6.468, 12.001], [3.804, 6.419, 7.231], [4.608, 0.813, 8.865], [3.287, 3.79, 11.445], [6.195, 1.085, 10.86], [8.884, 2.026, 5.901], [8.414, 7.812, 8.769], [9.402, 3.874, 7.811], [4.685, 5.792, 8.422], [0.396, 0.261, 5.776], [1.978, 3.707, 10.404], [2.163, 9.955, 18.199], [2.661, 4.949, 5.342], [9.754, 5.168, 8.716], [0.123, 4.007, 5.543], [10.262, 4.582, 12.447], [7.755, 1.144, 11.292], [3.843, 5.307, 11.598], [7.788, 7.48, 10.197], [7.172, 8.71, 6.224], [8.953, 3.996, 11.62], [4.478, 2.921, 10.737], [8.358, 9.813, 5.855], [4.127, 9.036, 5.73], [3.829, 6.07, 5.649], [2.122, 2.226, 5.348], [4.767, 6.586, 11.298], [4.653, 1.358, 10.423], [5.762, 9.239, 5.558], [9.725, 8.767, 8.982], [0.28, 7.054, 19.979], [7.391, 3.297, 18.428], [9.619, 2.328, 14.418], [3.867, 9.492, 22.414], [0.365, 5.61, 23.894], [2.114, 1.655, 23.517], [3.865, 8.525, 18.633], [7.362, 4.248, 22.424], [5.585, 5.858, 19.811], [2.115, 6.907, 23.522], [9.105, 5.658, 21.942], [7.367, 8.056, 23.948], [9.103, 0.407, 21.93], [0.365, 8.053, 23.944], [3.827, 9.821, 20.264], [0.364, 4.244, 22.419], [7.359, 9.797, 20.291], [2.09, 2.102, 18.164], [0.416, 9.789, 20.198], [5.618, 8.377, 22.133], [7.107, 9.179, 16.684], [2.114, 5.657, 21.938], [0.286, 4.528, 20.241], [0.404, 8.525, 18.536], [7.362, 2.803, 23.946], [7.364, 9.494, 22.414], [9.111, 3.131, 22.13], [9.096, 5.91, 19.848], [9.114, 8.377, 22.13], [0.364, 9.493, 22.415], [7.359, 0.361, 23.888], [0.407, 1.822, 20.047], [8.59, 5.697, 16.363], [0.342, 8.933, 16.522], [9.11, 1.657, 23.516], [5.613, 3.131, 22.132], [2.148, 0.771, 19.794], [5.616, 5.66, 21.94], [3.942, 1.896, 19.819], [3.902, 7.058, 20.091], [0.405, 3.293, 18.493], [9.121, 2.161, 18.322], [3.866, 0.358, 23.887], [2.116, 3.128, 22.127], [0.365, 2.801, 23.939], [9.138, 0.769, 19.841], [5.612, 0.408, 21.928], [3.865, 8.052, 23.944], [5.849, 1.867, 17.824], [2.115, 8.378, 22.13], [9.074, 9.841, 18.359], [5.616, 6.907, 23.526], [5.593, 9.975, 18.403], [3.734, 3.459, 18.301], [5.613, 1.654, 23.517], [7.359, 7.012, 20.068], [3.849, 4.56, 20.236], [0.357, 0.36, 23.887], [5.611, 0.811, 19.897], [5.585, 7.345, 18.224], [2.119, 5.974, 19.854], [5.997, 9.659, 14.502], [2.277, 9.309, 14.531], [9.051, 4.712, 18.212], [7.362, 5.611, 23.904], [9.114, 6.908, 23.526], [3.862, 2.8, 23.946], [3.865, 4.244, 22.421], [2.112, 0.405, 21.934], [2.079, 4.652, 18.372], [3.865, 5.61, 23.896], [2.145, 7.441, 18.342], [5.669, 2.486, 14.325], [4.071, 0.896, 15.925], [7.484, 1.04, 15.881], [9.116, 9.996, 16.205], [1.83, 1.786, 14.994], [7.618, 2.843, 14.427], [7.809, 4.048, 12.804], [7.69, 3.878, 16.22], [7.315, 8.513, 18.676], [8.696, 9.415, 14.38], [6.967, 6.582, 15.757], [5.829, 0.351, 16.535], [7.316, 1.862, 19.991], [0.333, 3.542, 16.465], [4.18, 8.976, 16.602], [5.63, 4.46, 18.353], [3.758, 2.724, 14.728], [2.561, 7.96, 13.249], [3.971, 7.206, 14.392], [1.096, 6.756, 13.212], [5.458, 7.851, 15.515], [7.412, 4.484, 20.223], [2.094, 10.434, 16.112], [3.792, 3.786, 16.335], [9.739, 5.835, 14.808]]}, "structure_after_r2SCAN": {"cell_angstrom": [10.5, 10.5, 29.0], "elements": "O O Si O O O O Si O O O Si O O O Si O Si Si O O O O O O O Si O Si Si O O O Si O O Si O Si O Si O O O O Si O O Si O Si O O O O Si O O Si O O Si Si O O Si Si O Si Si O O O Hf O Hf O Hf Hf Hf Hf Hf O O O O O Hf O O O O O O O Hf O Hf O Hf O Hf O O Hf O Hf O Hf O O O Hf O O O O Hf O O O O O Hf O Hf Hf O O O Hf O Hf O O O O Hf O Hf O O O O O O O Zr O Zr O O Zr O O Nb O O O O Zr Nb O O Zr O Zr O O", "tags": "0111011001111001111101001101100101010000011001100000110001111011000011011112221212222212111212112221222111221211112221221212112112111111222221211111111111111111111111111", "positions_angstrom": [[8.967, 6.445, 8.094], [8.741, 7.496, 17.846], [9.978, 6.092, 13.218], [4.957, 6.76, 9.67], [9.405, 0.626, 7.98], [8.774, 6.917, 12.493], [9.065, 4.851, 10.185], [9.169, 3.607, 6.226], [5.308, 5.463, 5.267], [3.779, 7.906, 11.744], [7.035, 8.918, 12.206], [7.449, 7.427, 11.728], [3.12, 3.283, 12.916], [7.286, 8.563, 7.858], [1.901, 3.538, 7.507], [0.212, 2.374, 15.395], [8.549, 0.065, 10.443], [2.062, 4.357, 8.896], [9.758, 10.362, 9.373], [2.738, 9.424, 9.502], [4.008, 9.13, 7.347], [3.656, 4.67, 8.919], [6.119, 5.39, 7.699], [0.86, 5.498, 8.768], [3.282, 0.76, 11.14], [7.583, 0.881, 12.906], [3.455, 10.267, 8.343], [8.662, 2.489, 11.088], [2.037, 10.245, 10.701], [6.698, 5.622, 6.148], [3.082, 10.198, 5.185], [0.655, 0.359, 10.055], [2.336, 0.606, 7.519], [7.223, 9.862, 13.482], [7.866, 4.524, 5.8], [-0.039, 0.949, 16.195], [9.377, 0.523, 6.354], [7.292, 7.122, 5.792], [1.704, 3.716, 5.905], [3.676, 7.601, 5.052], [1.979, 0.696, 5.924], [1.599, 9.297, 11.905], [6.112, 6.544, 12.002], [3.804, 6.419, 7.231], [4.608, 0.813, 8.865], [3.297, 3.801, 11.404], [6.171, 1.106, 10.852], [8.884, 2.026, 5.901], [8.414, 7.812, 8.769], [9.402, 3.874, 7.811], [4.685, 5.792, 8.422], [0.396, 0.261, 5.776], [1.972, 3.694, 10.4], [1.955, 10.172, 18.151], [2.661, 4.949, 5.342], [9.754, 5.168, 8.716], [0.123, 4.007, 5.543], [10.106, 4.651, 12.473], [7.73, 1.175, 11.264], [3.764, 5.342, 11.582], [7.727, 7.466, 10.164], [7.172, 8.71, 6.224], [8.852, 4.033, 11.596], [4.496, 2.958, 10.685], [8.358, 9.813, 5.855], [4.127, 9.036, 5.73], [3.829, 6.07, 5.649], [2.122, 2.226, 5.348], [4.659, 6.64, 11.263], [4.639, 1.385, 10.398], [5.762, 9.239, 5.558], [9.714, 8.771, 9.022], [0.035, 7.316, 19.9], [7.23, 3.538, 18.361], [9.564, 2.53, 14.288], [3.665, 9.773, 22.315], [0.163, 5.892, 23.795], [1.912, 1.937, 23.418], [3.663, 8.752, 18.554], [7.16, 4.529, 22.325], [5.389, 6.108, 19.713], [1.913, 7.189, 23.423], [8.903, 5.94, 21.843], [7.165, 8.337, 23.849], [8.901, 0.689, 21.832], [0.163, 8.335, 23.845], [3.638, 10.089, 20.186], [0.162, 4.526, 22.32], [7.131, 10.051, 20.171], [1.898, 2.351, 18.124], [0.22, 10.059, 20.127], [5.416, 8.659, 22.034], [6.887, 9.464, 16.572], [1.912, 5.938, 21.839], [0.09, 4.795, 20.143], [0.229, 8.768, 18.491], [7.16, 3.084, 23.847], [7.162, 9.775, 22.315], [8.909, 3.413, 22.031], [8.877, 6.167, 19.744], [8.912, 8.659, 22.031], [0.162, 9.774, 22.316], [7.157, 0.642, 23.789], [0.212, 2.071, 19.963], [8.353, 5.948, 16.272], [0.233, 9.024, 16.459], [8.908, 1.939, 23.417], [5.411, 3.413, 22.033], [1.971, 1.018, 19.702], [5.414, 5.941, 21.841], [3.816, 2.135, 19.65], [3.71, 7.294, 20.01], [0.21, 3.521, 18.406], [8.943, 2.39, 18.234], [3.664, 0.639, 23.788], [1.914, 3.41, 22.028], [0.163, 3.082, 23.84], [8.954, 1.01, 19.735], [5.41, 0.69, 21.829], [3.663, 8.334, 23.845], [5.869, 2.059, 17.66], [1.913, 8.66, 22.031], [8.899, 10.049, 18.272], [5.414, 7.188, 23.428], [5.315, 10.194, 18.227], [3.508, 3.708, 18.246], [5.41, 1.935, 23.418], [7.158, 7.282, 19.973], [3.629, 4.81, 20.143], [0.154, 0.642, 23.788], [5.445, 0.995, 19.757], [5.391, 7.566, 18.138], [1.902, 6.211, 19.761], [5.833, 9.796, 14.371], [2.14, 9.39, 14.373], [8.864, 4.95, 18.101], [7.159, 5.892, 23.805], [8.911, 7.19, 23.427], [3.659, 3.082, 23.847], [3.663, 4.526, 22.322], [1.91, 0.687, 21.835], [1.878, 4.906, 18.257], [3.662, 5.892, 23.797], [1.927, 7.66, 18.317], [5.649, 2.168, 14.739], [3.88, 0.907, 15.95], [7.662, 1.195, 15.77], [8.971, 10.028, 16.103], [1.722, 1.867, 14.928], [7.602, 2.908, 14.419], [7.644, 4.051, 12.733], [7.53, 4.082, 16.095], [7.078, 8.767, 18.561], [8.514, 9.373, 14.312], [6.724, 6.805, 15.678], [5.826, 0.725, 16.284], [7.126, 2.111, 19.908], [0.206, 3.627, 16.384], [3.713, 8.906, 16.509], [5.434, 4.657, 18.29], [3.638, 2.684, 14.748], [2.408, 8.018, 13.117], [3.828, 7.3, 14.247], [0.946, 6.815, 13.134], [5.184, 8.048, 15.444], [7.232, 4.749, 20.132], [1.948, 10.417, 16.006], [3.647, 3.858, 16.25], [9.579, 5.989, 14.785]]}, "run_times": ["melt and quench of 2 cells with the learned potential PET-MAD, 64 runs (169 atoms): 2,537 to 5,374 s each on 4 vCPUs (AMD EPYC, Intel Xeon).", "r²SCAN relaxation, 128 runs (169 atoms): 93 to 1,081 s each on 16 vCPUs (AMD EPYC, Intel Xeon).", "HSE06 single point, 4 runs (169 atoms): 486 to 819 s each on 16 vCPUs (AMD EPYC, Intel Xeon)."]}